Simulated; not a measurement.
{"formula": "K2MgCuH5", "space_group": "Cmc2_1", "property": "spin–orbit splittings at the band edges", "method": {"name": "r²SCAN with spin–orbit coupling", "program": "dft", "known_error": "In our tests on 11 semiconductors with no atom heavier than tellurium, r²SCAN's split-off energies were typically 5% under the measured ones (in Carrier and Wei, arXiv:cond-mat/0403409), while its gaps are usually too narrow, and its spin splittings have had only one test against measurement (Sakano et al., arXiv:1205.3005)."}, "notes": ["The bands, and so the gap, were made self-consistent with spin–orbit coupling, with no atom moved.", "Coordinates of k are in the reciprocal axes of the conventional cell.", "The remaining notes are on the crystal's structure and ground state.", "The gap in r²SCAN is typically 20 to 30% too narrow, by our tests."], "structure": {"cell": {"a": 3.186, "b": 14.588, "c": 11.257}, "sites": [["K", "4a", 0, 0.1048, 0], ["K", "4a", 0, 0.1342, 0.3323], ["Mg", "4a", 0, 0.1888, 0.6375], ["Cu", "4a", 0, 0.4355, 0.2471], ["H", "4a", 0, 0.0479, 0.6737], ["H", "4a", 0, 0.3058, 0.0215], ["H", "4a", 0, 0.3152, 0.6581], ["H", "4a", 0, 0.3243, 0.2619], ["H", "4a", 0, 0.4965, 0.3646]], "relaxed_in": "r²SCAN", "starting_structure": "a calculated one from the Alexandria database"}, "values": {"r²SCAN_gap_without_the_coupling_eV": 2.48, "r²SCAN_gap_with_the_coupling_eV": 2.43, "valence_top_at": "near k = (0.28, 1, 0)", "conduction_bottom_at": "near k = (0.42, 0.25, 0)", "valence_spin_splitting_meV": 73, "conduction_spin_splitting_meV": 11}, "ground_state": {"method": "r²SCAN", "program": "dft", "energy_above_hull_meV_per_atom": 74, "magnetic_order": "none"}, "notes_on_the_results": {"notes": ["Without the coupling, neither edge is a threefold level that lies clear of the other bands, so no split-off energy is given.", "Spins at the valence edge: the band's two branches lie 73 meV apart, with their spins along [0 1 0]. The edge is a valley away from the k-points at which time reversal makes them meet, so it has no linear coefficient.", "Spins at the conduction edge: the band's two branches lie 11 meV apart. The edge lies 0.196 Å⁻¹ from the zone-boundary point k = (0.5, 0.5, 0), where time reversal makes them meet, and 135 meV lower than the band there. That is more than the splitting, so the edge has been moved by something else, and no linear coefficient describes it. Close to that point the band's branches part by 2αk, with α of 0.25 eV Å roughly along [1 0 0] and next to nothing across it, which doesn't count as the edge's."]}, "run_times": {"this_property": ["r²SCAN+SOC single point with band energies (18 atoms, 48 k-points, with a search for the band edges over many further k-points): 68 s on 16 vCPUs (Intel Xeon)."]}}